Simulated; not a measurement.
{"formula": "ZrTiRh2Bi2", "space_group": "Pm", "property": "band gap", "method": {"name": "HSE06, without phonons or spin–orbit coupling, but for the values that name the coupling", "program": "dft", "known_error": "In our tests on 13 compounds of Ru, Rh or Os without moments, to which it gave under 2.3 eV, HSE06's gap was always wider than the measured one, by 0.35 eV on average."}, "notes": ["The change that spin–orbit coupling makes to the gap is from HSE06 made self-consistent with it.", "Coordinates of k are in the reciprocal axes of the conventional cell."], "values": {"band_gap_eV": 1.29, "gap_type": "direct", "valence_top_at": "Γ", "conduction_bottom_at": "Γ", "least_direct_gap_eV": 1.29, "band_gap_with_spin_orbit_eV": 1.23, "least_direct_gap_with_spin_orbit_eV": 1.23}, "structure": {"cell": {"a": 8.937, "b": 4.473, "c": 13.409, "beta": 109.48}, "sites": [["Zr", "1a", 0, 0, 0], ["Zr", "1a", 0.248, 0, 0.4991], ["Zr", "1a", 0.4988, 0, 0.0003], ["Zr", "1b", 0.6241, 0.5, 0.749], ["Ti", "1a", 0.7486, 0, 0.4967], ["Ti", "1b", 0.1221, 0.5, 0.7465], ["Ti", "1b", 0.3751, 0.5, 0.25], ["Ti", "1b", 0.8736, 0.5, 0.2503], ["Rh", "1a", 0.1832, 0, 0.8708], ["Rh", "1a", 0.4398, 0, 0.3733], ["Rh", "1a", 0.6879, 0, 0.8745], ["Rh", "1a", 0.9315, 0, 0.3721], ["Rh", "1b", 0.0659, 0.5, 0.1294], ["Rh", "1b", 0.3064, 0.5, 0.6245], ["Rh", "1b", 0.5619, 0.5, 0.1287], ["Rh", "1b", 0.8135, 0.5, 0.6206], ["Bi", "1a", 0.1255, 0, 0.2514], ["Bi", "1a", 0.3707, 0, 0.7493], ["Bi", "1a", 0.624, 0, 0.2507], ["Bi", "1a", 0.8749, 0, 0.7445], ["Bi", "1b", 0.2484, 0.5, 0.9987], ["Bi", "1b", 0.5013, 0.5, 0.4972], ["Bi", "1b", 0.7515, 0.5, 0.0038], ["Bi", "1b", 0.9939, 0.5, 0.4959]], "relaxed_in": "r²SCAN", "starting_structure": "a calculated one from the Open Quantum Materials Database"}, "ground_state": {"method": "r²SCAN", "program": "dft", "energy_above_hull_meV_per_atom": 10, "band_gap_eV": 1.02, "band_gap_with_spin_orbit_eV": 0.96, "magnetic_order": "none"}, "notes_on_the_results": {"notes": ["The conduction bands are as low at the zone-boundary point k = (0, 0.5, 0.5), to within 0.01 eV."]}, "run_times": {"this_property": ["HSE06 single point with band energies (24 atoms, 30 k-points, bands at 6 k-points): 40 s on 32 vCPUs (AMD EPYC).", "HSE06 single point with band energies (24 atoms, 8 k-points, bands at 1 k-point): 27 s on 16 vCPUs (AMD EPYC).", "HSE06+SOC single point with band energies (24 atoms, 8 k-points, bands at 1 k-point): 3.0 min on 32 vCPUs (AMD EPYC).", "Together these used 2.1 vCPU-hours."]}}